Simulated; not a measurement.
{"formula": "Pt6SnTe2", "space_group": "I4mm", "property": "Mössbauer parameters", "of": {"nucleus": "119Sn"}, "method": {"name": "r²SCAN", "program": "dft", "known_error": "In our tests its isomer shifts missed 27 measured ones by 0.12 mm/s on average, and its splittings were typically a quarter off, and too large for tin(II)."}, "notes": ["The parameters are for atoms at rest. Velocities are for the γ ray of 23.87 keV. The splitting has the sign of eQVzz, for the excited level's tabulated quadrupole moment Q of −132 mb (Stone, IAEA, INDC(NDS)-0833, 2021).", "The isomer shift is against CaSnO₃ or SnO₂, from the density at the nucleus by a straight line that is fitted to the measured shifts of 27 sites. How well it ranks similar crystals hasn't been tested.", "Spin–orbit coupling is left out, which can move the gradients at and beside Pt, Sn and Te. In our tests it moved some heavy elements' by next to nothing, and Bi's in Bi₂Se₃ by over half."], "structure": {"cell": {"a": 4.072, "c": 20.765}, "sites": [["Pt", "2a", 0, 0, 0], ["Pt", "2a", 0, 0, 0.2974], ["Pt", "4b", 0, 0.5, 0.0952], ["Pt", "4b", 0, 0.5, 0.403], ["Sn", "2a", 0, 0, 0.4964], ["Te", "2a", 0, 0, 0.1758], ["Te", "2a", 0, 0, 0.8126]], "relaxed_in": "r²SCAN", "starting_structure": "a guess, made by putting other elements into another crystal's structure, and relaxing or resizing it with learned potentials"}, "values": {"sites": {"Sn": {"isomer_shift_mm_per_s": 1.26, "quadrupole_splitting_mm_per_s": 0.11, "Vzz_1e21_V_per_m2": -1.31, "asymmetry": 0, "Vzz_axis": "along c"}}}, "ground_state": {"method": "r²SCAN", "program": "dft", "energy_above_hull_meV_per_atom": 116, "magnetic_order": "none"}, "notes_on_the_results": {"notes": ["By Löwdin's projections, Sn's valence shell holds 1.41 s and 2.66 p electrons, of which the p orbital along the axis of Vzz holds 0.92 electrons, and the two across it 0.87 each on average. These counts move charge from anions to cations, so they compare only between sites with like neighbours, and to about 0.03 electron. In our tests an imbalance of under 0.2 electron followed the gradient poorly. In a few test crystals an s electron was worth about +3.6 mm/s of shift, and a p electron −0.4."]}, "run_times": {"this_property": ["r²SCAN single point with electric field gradients (9 atoms, 2,304 k-points): 40 s on 16 vCPUs (Intel Xeon).", "r²SCAN single point with electric field gradients (9 atoms, 1,024 k-points): 35 s on 4 vCPUs (AMD EPYC).", "r²SCAN single point (9 atoms, 576 k-points): 24 s on 4 vCPUs (AMD EPYC).", "Together these used 15 vCPU-minutes."]}}